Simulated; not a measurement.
{"formula": "Li2Mn2CrO6", "space_group": "P2_1", "property": "electric field gradients and quadrupole couplings", "method": {"name": "r²SCAN+U (U = 1.7 eV on Mn and 1 eV on Cr)", "program": "dft", "known_error": "In our tests on 74 crystals, none a known magnet or with a U, 83 quadrupole couplings lay typically 10% from the measured ones, but small ones can be far off, and in four salts with nearly degenerate d orbitals Fe's Mössbauer splittings were mostly 1.6 to 3 times too large."}, "notes": ["The gradients are for atoms at rest. Vzz is the tensor's principal value of largest size. A coupling is the size of eQVzz/h, for the isotope's tabulated quadrupole moment Q (Stone, IAEA, INDC(NDS)-0833, 2021). A site's number counts its element's sites in the structure's order.", "The gradients are those of the magnetic state, whose order, uneven filling of the orbitals or slight distortion can give a site a gradient or an asymmetry that the structure's symmetry forbids. Where it makes a site's atoms differ, the largest is given. An NQR line leaves out the hyperfine field of that order, which would split it.", "The remaining notes are on the crystal's structure and ground state.", "In our tests on oxides, the gap in r²SCAN with a U missed measured ones by 0.5 eV on average, and was about as often too wide as too narrow.", "r²SCAN+U can choose the wrong magnetic order, or give one to a crystal that really has none."], "caution": "Some of these results are doubtful; see the notes after them.", "structure": {"cell": {"a": 4.936, "b": 9.945, "c": 5.085, "beta": 118.86}, "sites": [["Li", "2a", 0.0332, 0, 0.2855], ["Li", "2a", 0.3313, 0.5035, 0.4055], ["Mn", "2a", 0.0063, 0.2399, 0.9015], ["Mn", "2a", 0.3337, 0.2441, 0.5647], ["Cr", "2a", 0.336, 0.7482, 0.77], ["O", "2a", 0.0016, 0.6404, 0.4502], ["O", "2a", 0.0242, 0.3467, 0.2509], ["O", "2a", 0.316, 0.3445, 0.8804], ["O", "2a", 0.3303, 0.6429, 0.1085], ["O", "2a", 0.3545, 0.1347, 0.2746], ["O", "2a", 0.3572, 0.8525, 0.4507]], "relaxed_in": "r²SCAN+U (U = 1.7 eV on Mn and 1 eV on Cr)", "starting_structure": "a calculated one from the Alexandria database"}, "values": {"sites": {"Li1": {"Vzz_1e21_V_per_m2": 0.114, "asymmetry": 0.39, "isotope": "7Li", "quadrupole_coupling_size_MHz": 0.11, "highest_NQR_line_MHz": 0.056}, "Li2": {"Vzz_1e21_V_per_m2": 0.121, "asymmetry": 0.57, "isotope": "7Li", "quadrupole_coupling_size_MHz": 0.117, "highest_NQR_line_MHz": 0.062}, "Mn1": {"Vzz_1e21_V_per_m2": 3.95, "asymmetry": 0.72, "Vzz_axis": "at 17° to its shortest bond (to O)", "isotope": "55Mn", "quadrupole_coupling_size_MHz": 31.5, "highest_NQR_line_MHz": 8.73}, "Mn2": {"Vzz_1e21_V_per_m2": 1.59, "asymmetry": 0.69, "Vzz_axis": "at 81° to its shortest bond (to O)", "isotope": "55Mn", "quadrupole_coupling_size_MHz": 12.7, "highest_NQR_line_MHz": 3.53}, "Cr": {"Vzz_1e21_V_per_m2": 0.85, "asymmetry": 0.74, "isotope": "53Cr", "quadrupole_coupling_size_MHz": 3.07, "highest_NQR_line_MHz": 1.67}, "O1": {"Vzz_1e21_V_per_m2": 2.79, "asymmetry": 0.88, "isotope": "17O", "quadrupole_coupling_size_MHz": 1.73, "highest_NQR_line_MHz": 0.466}, "O2": {"Vzz_1e21_V_per_m2": 4.85, "asymmetry": 0.24, "isotope": "17O", "quadrupole_coupling_size_MHz": 3.0, "highest_NQR_line_MHz": 0.891}, "O3": {"Vzz_1e21_V_per_m2": 2.58, "asymmetry": 0.81, "isotope": "17O", "quadrupole_coupling_size_MHz": 1.59, "highest_NQR_line_MHz": 0.435}, "O4": {"Vzz_1e21_V_per_m2": 2.99, "asymmetry": 0.88, "isotope": "17O", "quadrupole_coupling_size_MHz": 1.85, "highest_NQR_line_MHz": 0.498}, "O5": {"Vzz_1e21_V_per_m2": 4.53, "asymmetry": 0.53, "isotope": "17O", "quadrupole_coupling_size_MHz": 2.8, "highest_NQR_line_MHz": 0.801}, "O6": {"Vzz_1e21_V_per_m2": 4.09, "asymmetry": 0.47, "isotope": "17O", "quadrupole_coupling_size_MHz": 2.53, "highest_NQR_line_MHz": 0.731}}}, "ground_state": {"method": "r²SCAN+U", "program": "dft", "energy_above_hull_meV_per_atom": 73, "magnetic_order": "antiferromagnetic"}, "notes_on_the_results": {"notes": ["By Löwdin's projections, Mn1's d orbitals hold 5.08 electrons, and dxy + dx²−y² − (dxz + dyz)/2 − dz² is +0.34, with z along the axis of Vzz; Mn2's d orbitals hold 5.01 electrons, and dxy + dx²−y² − (dxz + dyz)/2 − dz² is 0.00, with z along the axis of Vzz. These counts move charge from anions to cations, so they compare only between sites with like neighbours, and to about 0.03 electron. A positive imbalance makes Vzz more positive, but uneven p orbitals, which aren't counted, often outweigh it.", "Where the asymmetry is near 1, Vzz's sign and axis say little.", "The remaining notes are on the crystal's structure and ground state.", "The electrons with a U may settle in several states, and this is the lowest that a search found in this cell."]}, "run_times": {"this_property": ["r²SCAN+U single point with electric field gradients (44 atoms, 96 k-points, spin-polarised): 3.6 min on 16 vCPUs (Intel Xeon).", "r²SCAN+U single point (44 atoms, 96 k-points, spin-polarised): 2.1 min on 16 vCPUs (AMD EPYC).", "Together these used 91 vCPU-minutes."]}}